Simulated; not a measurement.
{"formula": "MgHgCd2S4", "space_group": "I-42m", "property": "Raman spectrum", "method": {"name": "harmonic modes at Γ, from force constants by displacements in r²SCAN+rVV10, and Born charges and Raman tensors by perturbation theory in r²SCAN, with Placzek's formula for a powder's areas at 532 nm and 300 K, off resonance", "program": "The DFT code, with our own scripts for the modes, their symmetries and their areas", "known_error": "In our tests on 40 insulators, half of 110 measured Raman lines were met within 1.4%, and nine in ten within 7%; the line of largest area was the one that is measured strongest in 8 of 10 crystals (whose spectra we took from memory), and no efficiency was set against a measured one."}, "notes": ["Strongest means of largest area. Widths aren't calculated, and a narrow line may stand taller.", "Only a few kinds of bond are examined in naming a mode's motion, so it may also stretch others.", "The values leave out spin–orbit coupling.", "The remaining notes are on the crystal's structure and ground state.", "The gap in r²SCAN+rVV10 is typically 20 to 30% too narrow, by our tests."], "caution": "Some of these results are doubtful; see the notes after them.", "structure": {"cell": {"a": 5.8, "c": 11.644}, "sites": [["Mg", "2a", 0, 0, 0], ["Hg", "2b", 0, 0, 0.5], ["Cd", "4d", 0, 0.5, 0.25], ["S", "8i", 0.2409, 0.2409, 0.1227]], "relaxed_in": "r²SCAN+rVV10", "starting_structure": "a calculated one from the Alexandria database"}, "values": {"lines_allowed_by_symmetry": 14, "strongest_line_cm-1": 53, "strongest_line_percent_of_area": 44, "strongest_line_efficiency_1e-9_per_cm_per_sr": 490, "total_efficiency_1e-9_per_cm_per_sr": 1100, "lines": [{"frequency_cm-1": 40, "symmetry": "E", "area_percent_of_strongest": null, "kinetic_energy_and_motion": "Hg 50%, Cd 40%"}, {"frequency_cm-1": 53, "symmetry": "B2", "area_percent_of_strongest": 100, "kinetic_energy_and_motion": "Hg 58%, S 16%"}, {"frequency_cm-1": 61, "symmetry": "B1", "area_percent_of_strongest": "<1", "kinetic_energy_and_motion": "Cd 90%"}, {"frequency_cm-1": 87, "symmetry": "E", "area_percent_of_strongest": 38, "kinetic_energy_and_motion": "Cd 72%, S 18%"}, {"frequency_cm-1": 162, "symmetry": "E", "area_percent_of_strongest": 32, "kinetic_energy_and_motion": "S 39%, Cd 26%, Mg 22%"}, {"frequency_cm-1": 189, "symmetry": "B2", "area_percent_of_strongest": 19, "kinetic_energy_and_motion": "Cd 45%, S 31%, Mg 21%; stretches Cd–S"}, {"frequency_cm-1": 238, "symmetry": "B2", "area_percent_of_strongest": "<1", "kinetic_energy_and_motion": "S 84%"}, {"frequency_cm-1": 247, "symmetry": "E", "area_percent_of_strongest": "<1", "kinetic_energy_and_motion": "S 77%; stretches Cd–S"}, {"frequency_cm-1": 268, "symmetry": "E", "area_percent_of_strongest": 2, "kinetic_energy_and_motion": "S 89%; stretches Cd–S"}, {"frequency_cm-1": 271, "symmetry": "A1", "area_percent_of_strongest": 27, "kinetic_energy_and_motion": "S 100%"}, {"frequency_cm-1": 291, "symmetry": "A1", "area_percent_of_strongest": "<1", "kinetic_energy_and_motion": "S 100%; stretches Cd–S"}, {"frequency_cm-1": 296, "symmetry": "B1", "area_percent_of_strongest": 3, "kinetic_energy_and_motion": "S 90%; stretches Cd–S"}, {"frequency_cm-1": 340, "symmetry": "E", "area_percent_of_strongest": 2, "kinetic_energy_and_motion": "Mg 54%, S 46%; stretches Mg–S"}, {"frequency_cm-1": 353, "symmetry": "B2", "area_percent_of_strongest": 1, "kinetic_energy_and_motion": "Mg 54%, S 46%; stretches Mg–S"}], "optical_modes_by_where_symmetry_allows_them": {"Raman": "2A1 + 2B1", "Raman and infrared": "4B2 + 6E", "neither Raman nor infrared": "A2"}, "mean_electronic_permittivity": 5.49}, "ground_state": {"method": "r²SCAN+rVV10", "program": "dft", "energy_above_hull_meV_per_atom": 29, "magnetic_order": "none"}, "notes_on_the_results": {"notes": ["Its lines under 50 cm⁻¹ aren't counted among the strongest, in the shares or in the efficiencies. They lie close to the laser's own line, and their areas go nearly as the inverse square of an unsure frequency. As calculated, and in percent of the strongest line above 50 cm⁻¹, the area is 20 at 40 cm⁻¹.", "In the vibration at 53 cm⁻¹, with the largest move of an atom taken as 0.1 Å, the first-order changes of length include −0.04 to +0.04 Å for Hg–S (2.56 Å long).", "With a least direct gap of only 1.60 eV in r²SCAN+rVV10, the Raman strengths are rough, and in our test a gap of 1.2 eV gave ZnO the wrong strongest line. They grow fast as a gap narrows, so any error in the gap shows in them, and a laser of 2.33 eV that is near the real gap, or above it, gives other strengths, by resonance.", "Polar modes are given at their transverse frequencies, with only the Raman area that is scattered within about 15 cm⁻¹ of those. Their longitudinal and oblique waves scatter at other frequencies, up to 375 cm⁻¹, and are left out of the lines, the total and the shares.", "A separate calculation of its harmonic spectrum, by frozen waves, found no imaginary mode at its own wavevectors."]}, "run_times": {"this_property": ["r²SCAN+rVV10 finite-difference Γ-point phonons with their ground state (8 atoms, 75 k-points): 1.9 min on 4 vCPUs (Intel Xeon Platinum 8259CL).", "r²SCAN DFPT permittivity and Born charges with their ground state (8 atoms, 75 k-points, further k-points of its own for the field's response): 18 s on 16 vCPUs (Intel Xeon).", "r²SCAN DFPT Raman tensors and χ⁽²⁾ with their ground state (8 atoms, 4×4×4 k-mesh, 7×7×7 k-mesh for the density and further k-points of its own for the field's response): 8.2 min on 16 vCPUs (Intel Xeon).", "Together these used 2.4 vCPU-hours."]}}